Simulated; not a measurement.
{"material": "amorphous SiO₂/largely crystalline HfO₂ with an oxide layer of 75% P and 25% Li", "family": "dipole layers between amorphous silica and largely crystalline hafnia", "design": {"dopant": "Li", "codopant": "P", "share": 75}, "added_cations_1e14_per_cm2": {"Li": 1.81, "P": 5.44}, "method": "Learned potentials made this structure. NEP89 quenched the two films, and PET-MAD relaxed them, and then, with every mass set to 25 u, melted the middle of the stack at 5000 K, held it at 3200 K for 4.5 ps, cooled it to 1400 K in 9 ps and then to 100 K, and relaxed it. r²SCAN at 500 eV (PAW, Γ point, dipole correction) then relaxed it for up to 12 steps, towards 0.12 eV/Å. Atoms tagged 0 stayed where the potentials put them, and those tagged 2 moved as one body. The undoped stacks' and crystalline oxides' values were calculated beforehand in the DFT code, with the same PAW files. A threshold shift is the vacuum step of a blank, which is the same stack with a layer of HfO₂, less this stack's. In trials with P alone, no chain of bonds joined the silica to the hafnia in 3 of 16 cells. The shift of such a cell is that of two separate faces with the oxide between them, and not of a bonded gate stack.", "check_against_measurements": "This method missed its check: for six elements, differences between mean shifts were 0.32 V off, where 0.25 was allowed and predicting no change gives 0.44. That supports a large change's direction, and not its size. The other quantities are unchecked. No measured shift was compared for Li. No measured shift was compared for P.", "limits": "There is no silicon channel, gate metal or fixed charge, and the layer was put at the interface by hand. The potentials have no explicit long-range electrostatics. PET-MAD's energies favour large dipoles more than r²SCAN's do, so it probably exaggerates differences between layers. The slab's free faces can set its gap. The melt's height is fixed by an assumed volume for each oxide, which the added thickness mostly repeats.", "note": "This is one small glass. Its step scatters from glass to glass by 0.6 to 1.2 V, depending on the layer, so only the mean of many is a prediction. A state's shares are as the DFT code divides it among the atoms, and another division would give other shares.", "zero_of_the_shifts": "The blank only adds HfO₂ to HfO₂, which should shift nothing, yet its vacuum step lies 0.26 ± 0.05 V from that of the stack with no layer, for an unknown cause. So the zero of these shifts is unsure by about that much, and those from the blank were mostly more negative than the measured ones.", "threshold_shift_of_all_cells_V": {"mean": -0.681, "standard_error": 0.123, "cells": 127, "mean_from_the_stack_with_no_layer": -0.417}, "r2SCAN": {"vacuum_step_hafnia_less_silica_eV": -0.245, "slab_gap_eV": 2.602, "highest_filled_state_shares": {"O": 0.95, "Si": 0.0, "Hf": 0.01, "P": 0.02, "Li": 0.02}, "lowest_empty_state_shares": {"O": 0.46, "Si": 0.54, "Hf": 0.0, "P": 0.0, "Li": 0.0}, "threshold_shift_V": -1.304, "largest_force_left_eV_per_angstrom": 0.062, "dopants": {"Li": {"effective_coordination_number": 2.16, "oxygen_bond_angstrom": 1.888, "share_of_its_oxygens_on_Si": 0.0, "share_of_its_oxygens_on_Hf": 0.6}, "P": {"effective_coordination_number": 3.95, "oxygen_bond_angstrom": 1.535, "share_of_its_oxygens_on_Si": 0.08, "share_of_its_oxygens_on_Hf": 0.83}}, "Si_O_Si_bridges": 46, "oxygens_on_one_Si": 4, "O_O_bonds": 0}, "structure_from_the_learned_potentials": {"cell_angstrom": [10.5, 10.5, 30.0], "elements": "O O Si O O O O O O O Si O O O Si Si O O Si Si O O Si Si O O Si O Si Si O Si Si Si Si Si O Si Si O Si O Si O O O O O Si O O O O O O Si O O O O O O O Si O O Si O O O O O Hf O O Hf O O O O O Hf Hf Hf O Hf O O O O Hf O O O Hf O O Hf Hf O O O O O O O Hf O O O Hf Hf Hf O O O O O O O O Hf O O O Hf Hf Hf O Hf O Hf O O Hf O O O O Hf Hf Hf O O P O O Li O P O O O O O O Li O P O O P P O O O P O", "tags": "010111010010110100001001011111000111000000000101000011110111110111111000211212212211112222212211112211211212211121122121221121121222211211221221111111111111111111111111", "positions_angstrom": [[8.918, 8.432, 8.533], [2.656, 9.724, 12.412], [9.775, 1.052, 7.299], [8.131, 10.273, 10.193], [9.466, 8.064, 11.0], [5.006, 8.874, 12.314], [4.837, 8.443, 8.131], [9.561, 6.555, 13.225], [6.283, 1.078, 8.747], [0.777, 1.049, 6.712], [6.369, 8.038, 12.069], [5.702, 6.305, 5.702], [3.937, 1.328, 12.188], [4.974, 6.264, 10.035], [7.134, 6.383, 6.575], [1.141, 10.182, 12.634], [3.78, 4.45, 5.448], [2.109, 9.531, 5.587], [1.842, 8.138, 6.428], [5.511, 2.351, 8.101], [7.747, 8.434, 12.934], [2.535, 3.349, 7.401], [4.111, 5.93, 6.098], [4.289, 2.831, 12.661], [6.579, 3.515, 7.878], [0.019, 9.056, 13.142], [8.839, 2.934, 10.195], [3.363, 5.88, 11.942], [9.33, 8.05, 12.62], [8.342, 8.671, 10.012], [4.159, 5.885, 7.722], [8.142, 3.76, 7.6], [2.794, 3.078, 8.97], [0.528, 1.33, 10.1], [2.329, 4.677, 11.65], [0.289, 5.545, 13.52], [8.94, 2.442, 7.0], [2.239, 0.499, 6.285], [9.228, 8.556, 6.942], [8.087, 7.658, 6.173], [5.133, 6.892, 8.565], [8.111, 5.044, 6.575], [3.501, 2.99, 6.137], [4.367, 2.756, 9.17], [4.866, 2.257, 6.627], [10.266, 2.667, 10.793], [2.849, 6.98, 5.779], [5.057, 3.975, 11.688], [3.508, 9.333, 8.46], [3.264, 0.193, 7.566], [6.653, 6.576, 8.117], [2.259, 8.384, 7.997], [6.905, 8.075, 10.491], [0.869, 5.226, 12.031], [2.72, 3.474, 12.735], [4.149, 10.189, 11.621], [0.204, 7.961, 6.485], [2.378, 4.214, 10.073], [7.564, 2.207, 10.711], [10.254, 1.032, 18.647], [5.995, 6.468, 12.384], [0.581, 0.171, 11.156], [8.663, 4.085, 9.111], [6.855, 0.747, 10.224], [3.609, 9.786, 10.024], [5.715, 0.275, 11.136], [4.913, 5.62, 11.527], [1.889, 1.804, 9.437], [0.088, 4.118, 14.237], [9.102, 10.183, 6.69], [2.8, 1.732, 5.354], [9.939, 0.973, 8.919], [10.3, 7.985, 24.219], [5.313, 8.079, 20.507], [8.92, 0.016, 20.926], [6.799, 2.737, 24.221], [1.868, 2.542, 20.58], [1.552, 4.03, 24.593], [3.299, 1.262, 22.832], [6.926, 9.381, 18.537], [10.298, 9.236, 22.635], [3.299, 2.735, 24.219], [6.311, 2.487, 18.266], [9.982, 8.689, 20.591], [9.341, 6.534, 15.965], [9.613, 8.13, 16.816], [8.55, 1.591, 24.646], [3.299, 6.512, 22.834], [6.8, 6.512, 22.833], [8.548, 9.28, 24.593], [8.55, 5.399, 23.121], [10.421, 2.038, 16.349], [10.3, 6.514, 22.83], [1.548, 1.589, 24.644], [3.28, 1.15, 19.991], [4.805, 0.053, 21.016], [1.437, 0.058, 20.945], [0.059, 1.624, 20.546], [3.3, 7.986, 24.221], [5.049, 1.589, 24.645], [1.314, 7.819, 20.727], [1.18, 8.172, 16.255], [10.299, 1.263, 22.833], [2.485, 1.624, 18.159], [6.786, 1.179, 19.623], [5.05, 6.839, 24.645], [1.073, 2.485, 14.818], [6.798, 9.235, 22.637], [10.298, 3.986, 22.639], [7.525, 8.418, 16.397], [6.596, 6.555, 20.297], [3.206, 8.645, 17.254], [6.801, 7.984, 24.22], [2.878, 7.389, 18.813], [7.399, 4.204, 19.023], [5.045, 4.03, 24.594], [8.546, 4.032, 24.595], [1.218, 5.766, 16.94], [6.8, 1.262, 22.834], [4.552, 2.696, 19.705], [8.552, 6.839, 24.646], [5.049, 0.149, 23.12], [8.079, 8.028, 20.637], [9.12, 3.007, 20.392], [3.299, 3.986, 22.636], [3.355, 4.21, 20.455], [6.751, 9.917, 20.452], [1.548, 0.15, 23.118], [5.029, 5.392, 20.925], [5.049, 5.4, 23.121], [5.049, 9.28, 24.594], [8.548, 0.151, 23.12], [6.799, 3.984, 22.638], [10.187, 7.872, 18.715], [3.263, 8.506, 20.543], [1.547, 9.28, 24.592], [3.285, 9.806, 19.048], [1.682, 5.307, 21.009], [3.3, 9.234, 22.636], [10.3, 2.736, 24.221], [1.257, 6.074, 19.16], [1.548, 5.4, 23.121], [1.548, 6.839, 24.646], [5.028, 2.924, 14.097], [1.736, 6.712, 15.898], [3.232, 7.005, 15.972], [6.17, 3.312, 16.359], [8.284, 5.208, 15.21], [9.395, 10.295, 16.615], [9.525, 1.174, 17.278], [9.911, 4.954, 19.039], [8.34, 5.39, 20.915], [5.151, 8.499, 17.044], [8.172, 1.829, 17.443], [7.358, 3.927, 14.258], [4.774, 1.37, 17.299], [7.506, 10.463, 15.607], [0.959, 0.956, 13.645], [3.298, 1.349, 16.895], [2.824, 2.353, 15.81], [1.412, 6.348, 14.427], [6.56, 8.265, 17.56], [6.468, 2.886, 14.879], [6.674, 6.902, 18.287], [6.928, 1.453, 14.801], [2.687, 4.776, 18.771], [8.737, 4.362, 19.798], [2.953, 10.445, 16.35]]}, "structure_after_r2SCAN": {"cell_angstrom": [10.5, 10.5, 30.0], "elements": "O O Si O O O O O O O Si O O O Si Si O O Si Si O O Si Si O O Si O Si Si O Si Si Si Si Si O Si Si O Si O Si O O O O O Si O O O O O O Si O O O O O O O Si O O Si O O O O O Hf O O Hf O O O O O Hf Hf Hf O Hf O O O O Hf O O O Hf O O Hf Hf O O O O O O O Hf O O O Hf Hf Hf O O O O O O O O Hf O O O Hf Hf Hf O Hf O Hf O O Hf O O O O Hf Hf Hf O O P O O Li O P O O O O O O Li O P O O P P O O O P O", "tags": "010111010010110100001001011111000111000000000101000011110111110111111000211212212211112222212211112211211212211121122121221121121222211211221221111111111111111111111111", "positions_angstrom": [[8.918, 8.432, 8.533], [2.617, 9.711, 12.411], [9.775, 1.052, 7.299], [8.085, 10.309, 10.18], [9.438, 8.136, 10.944], [4.96, 8.894, 12.279], [4.837, 8.443, 8.131], [9.381, 6.497, 12.95], [6.283, 1.078, 8.747], [0.777, 1.049, 6.712], [6.316, 8.059, 12.033], [5.702, 6.305, 5.702], [3.779, 1.36, 12.015], [4.933, 6.299, 10.032], [7.134, 6.383, 6.575], [1.085, 10.135, 12.578], [3.78, 4.45, 5.448], [2.109, 9.531, 5.587], [1.842, 8.138, 6.428], [5.511, 2.351, 8.101], [7.693, 8.489, 12.883], [2.535, 3.349, 7.401], [4.111, 5.93, 6.098], [4.16, 2.838, 12.539], [6.579, 3.515, 7.878], [-0.032, 9.008, 13.114], [8.816, 2.981, 10.248], [3.286, 5.922, 11.909], [9.257, 8.06, 12.545], [8.297, 8.716, 9.981], [4.159, 5.885, 7.722], [8.142, 3.76, 7.6], [2.794, 3.078, 8.97], [0.511, 1.32, 10.099], [2.258, 4.727, 11.552], [0.124, 5.533, 13.281], [8.94, 2.442, 7.0], [2.239, 0.499, 6.285], [9.228, 8.556, 6.942], [8.087, 7.658, 6.173], [5.133, 6.892, 8.565], [8.111, 5.044, 6.575], [3.501, 2.99, 6.137], [4.367, 2.756, 9.17], [4.866, 2.257, 6.627], [10.236, 2.633, 10.824], [2.849, 6.98, 5.779], [4.945, 4.005, 11.614], [3.508, 9.333, 8.46], [3.264, 0.193, 7.566], [6.653, 6.576, 8.117], [2.259, 8.384, 7.997], [6.864, 8.099, 10.457], [0.765, 5.24, 11.81], [2.599, 3.501, 12.627], [4.088, 10.204, 11.594], [0.204, 7.961, 6.485], [2.379, 4.273, 9.985], [7.526, 2.247, 10.713], [10.091, 0.894, 18.336], [5.942, 6.489, 12.361], [0.57, 0.096, 11.08], [8.663, 4.085, 9.111], [6.816, 0.788, 10.248], [3.586, 9.782, 10.011], [5.677, 0.326, 11.17], [4.84, 5.65, 11.515], [1.874, 1.825, 9.456], [-0.103, 4.111, 13.977], [9.102, 10.183, 6.69], [2.8, 1.732, 5.354], [9.939, 0.973, 8.919], [10.058, 7.92, 23.847], [5.101, 8.026, 20.106], [8.676, -0.031, 20.573], [6.558, 2.672, 23.85], [1.636, 2.503, 20.214], [1.311, 3.965, 24.221], [3.058, 1.196, 22.46], [6.749, 9.353, 18.168], [10.056, 9.171, 22.264], [3.058, 2.67, 23.847], [6.124, 2.475, 17.978], [9.754, 8.649, 20.222], [9.196, 6.587, 15.543], [9.449, 8.146, 16.456], [8.308, 1.526, 24.274], [3.058, 6.447, 22.462], [6.559, 6.446, 22.461], [8.307, 9.215, 24.222], [8.308, 5.334, 22.749], [10.272, 2.035, 16.114], [10.059, 6.449, 22.458], [1.307, 1.524, 24.272], [3.061, 1.117, 19.65], [4.561, -0.019, 20.648], [1.211, 0.015, 20.582], [-0.172, 1.588, 20.222], [3.058, 7.92, 23.849], [4.808, 1.524, 24.273], [1.091, 7.787, 20.353], [1.042, 8.187, 15.928], [10.058, 1.198, 22.461], [2.325, 1.617, 17.81], [6.545, 1.132, 19.298], [4.809, 6.774, 24.274], [0.91, 2.519, 14.6], [6.557, 9.17, 22.265], [10.057, 3.921, 22.267], [7.345, 8.402, 16.023], [6.374, 6.484, 19.902], [3.029, 8.672, 16.899], [6.56, 7.919, 23.848], [2.67, 7.396, 18.447], [7.156, 4.253, 18.701], [4.804, 3.965, 24.222], [8.305, 3.966, 24.224], [1.011, 5.77, 16.597], [6.558, 1.197, 22.462], [4.336, 2.659, 19.369], [8.31, 6.774, 24.274], [4.808, 0.084, 22.749], [7.853, 7.97, 20.258], [8.937, 2.998, 19.943], [3.058, 3.92, 22.264], [3.123, 4.175, 20.082], [6.528, 9.852, 20.088], [1.307, 0.085, 22.746], [4.794, 5.354, 20.557], [4.808, 5.335, 22.749], [4.807, 9.214, 24.222], [8.307, 0.086, 22.748], [6.558, 3.919, 22.266], [9.961, 7.842, 18.345], [3.058, 8.48, 20.17], [1.306, 9.215, 24.22], [3.081, 9.795, 18.671], [1.439, 5.26, 20.63], [3.058, 9.169, 22.264], [10.058, 2.67, 23.85], [1.058, 6.067, 18.802], [1.307, 5.335, 22.749], [1.307, 6.774, 24.274], [4.928, 2.849, 13.946], [1.587, 6.715, 15.591], [3.08, 6.968, 15.669], [6.145, 3.339, 16.079], [8.057, 5.257, 14.892], [9.195, 10.301, 16.246], [9.349, 1.139, 16.989], [9.673, 4.99, 18.639], [8.152, 5.36, 20.57], [4.971, 8.528, 16.657], [8.028, 1.821, 17.213], [7.242, 3.906, 13.912], [4.627, 1.41, 16.928], [7.398, 10.362, 15.192], [0.836, 0.945, 13.51], [3.15, 1.37, 16.55], [2.682, 2.417, 15.504], [1.261, 6.361, 14.12], [6.371, 8.254, 17.179], [6.413, 2.869, 14.619], [6.452, 6.885, 17.894], [6.902, 1.449, 14.536], [2.511, 4.792, 18.399], [8.533, 4.373, 19.419], [2.816, 10.479, 15.972]]}, "run_times": ["melt and quench of 2 cells with the learned potential PET-MAD, 64 runs (168 atoms): 2,181 to 4,657 s each on 4 vCPUs (AMD EPYC, Intel Xeon).", "r²SCAN relaxation, 128 runs (168 atoms): 106 to 568 s each on 16 vCPUs (AMD EPYC, Intel Xeon).", "HSE06 single point, 4 runs (168 atoms): 390 to 736 s each on 16 vCPUs (AMD EPYC, Intel Xeon)."]}